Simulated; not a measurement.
{"formula": "SiC", "space_group": "P6_3mc", "property": "point defect", "of": {"defect": "Si on C's site", "site": ["C", "2a", 0, 0, 0.1874]}, "method": {"name": "r²SCAN supercell at one k-point, searched from several starting structures in PBEsol, corrected for its size, and set against HSE06's band edges, with the energies of the states that are stable or nearly so from a larger supercell of 184 atoms", "program": "VASP 6.6.1, with our DFT code for the band edges and the permittivity, and pydefect 0.10.1 for the correction", "known_error": "This sort of defect wasn't checked systematically, but donors' levels deeper than 0.1 eV were 0.4 eV from measured ones on average, and anion vacancies' 0.6 eV; formation energies were 0.5 eV off for Schottky and Frenkel pairs, nearly all in halides, and a like calculation of neutral oxygen vacancies was 0.8 eV off; those tests had no larger supercell."}, "notes": ["The remaining notes are on the crystal's structure and ground state.", "A crystal with this formula and space group has been made, but this one began from another, predicted structure, and needn't have the same arrangement of atoms.", "The gap in r²SCAN is typically 20 to 30% too narrow, by our tests."], "caution": "Some of these results are doubtful; see the notes after them.", "values": {"host_band_gap_eV": 3.14, "stable_charges": [1, 0], "transition_levels": [{"charges": "+1/0", "above_valence_band_eV": 0.56, "below_conduction_band_eV": 2.58}], "formation_energy_with_fermi_level_at_valence_band_top_eV": {"+3": 3.99, "+2": 4.0, "+1": 3.17, "0": 3.72}, "formation_energy_with_fermi_level_in_mid_gap_eV": 3.72, "growth_for_these_energies": {"favours_the_defect": "most", "chemical_potentials_from_elements_at_0_K_eV": {"Si": 0.0, "C": -0.6}, "in_equilibrium_with": ["elemental Si"]}, "opposite_growth": {"chemical_potentials_from_elements_at_0_K_eV": {"Si": -0.6, "C": 0.0}, "in_equilibrium_with": ["elemental C"], "adds_to_formation_energy_eV": 1.2}, "unpaired_electrons": {"+1": 1, "0": 0}, "capture_of_a_carrier": {"charge_before": 1, "captures": "electron", "zero_phonon_line_eV": 2.58, "relaxation_energy_eV": 0.26, "mean_phonon_energy_meV": 86, "huang_rhys_factor": 3.1, "classical_barrier_to_nonradiative_capture_eV": 5.1, "emission_peak_if_radiative_eV": 2.32, "emission_width_at_300_K_eV": 0.37}}, "structure": {"cell": {"a": 3.078, "c": 10.076}, "sites": [["Si", "2a", 0, 0, 0], ["Si", "2b", "1/3", "2/3", 0.2501], ["C", "2a", 0, 0, 0.1874], ["C", "2b", "1/3", "2/3", 0.4381]], "relaxed_in": "r²SCAN", "starting_structure": "a calculated one from the Alexandria database"}, "ground_state": {"method": "r²SCAN", "program": "our DFT code", "energy_above_hull_meV_per_atom": 0, "magnetic_order": "none"}, "notes_on_the_results": {"notes": ["Charges from +4 to −2 were calculated, in a supercell of 96 atoms whose images lie 10.1 Å apart. There, at one mean-value k-point, away from Γ, VASP relaxed 46 defect structures with PBEsol, and then, with r²SCAN, the best at each charge that the defect held. A relaxation stops, often at its first step in the second functional, once it is predicted to gain under 4 meV more in the first or 8 meV in the second, and that gain is counted. One that runs out of steps may have up to 50 meV left. The size correction (after Kumagai and Oba) uses a static permittivity of 9.8 to 10.4 by axis. Each of two sites of C had its own search through the charges. The numbers here are for the site C1, on which the defect costs least in r²SCAN, to within 0.1 eV, in mid-gap.", "Aligned by the mean electrostatic potential, HSE06's valence-band top lies 0.49 eV below r²SCAN's, and its conduction-band bottom 0.04 eV above r²SCAN's, whose gap is 2.61 eV with the supercell's settings. Unless it is said below, a deep level stays put while those edges move, so its depth changes by that edge's shift.", "With r²SCAN, VASP also relaxed the states that are stable or nearly so in a larger supercell, of 184 atoms whose images lie 13.0 Å apart, and corrected them likewise. That changed their energies by +0.01 eV at +1, +0.04 eV at +1 with the hole trapped and −0.05 eV at 0. The results include those changes, while the structures, the relaxation that follows a capture and any other state's energy are the first cell's. Counting from the valence-band top, the first cell alone gave (+1/0) at 0.61 eV.", "At a charge of 0, it has 4 Si at 2.13 Å, where C had 4 Si at 1.89 Å. At a charge of +1, with one unpaired electron and 37% of the atoms' spin on one Si and two C, it has 4 Si at 2.16 to 2.20 Å, where C had 4 Si at 1.89 Å.", "At a charge of +1 the defect can capture an electron from the conduction-band bottom, which frees 2.58 eV. The atoms then move, by 0.6 amu^½ Å in mass-weighted distance, and give 0.26 eV to phonons, so the emission peaks at 2.32 eV. Of that relaxation, 0.09 eV is the correction for the cell's size, mostly for the ions' polarisation beyond it. The motion and its forces are only those within the cell. By the forces that set off that motion, the phonons' mean energy is 86 meV, and so the Huang–Rhys factor is 3.1. That makes the band 0.35 eV wide at half its height in the cold, and 0.37 eV at 300 K. The two states' parabolas cross 5.1 eV up, which is the classical barrier to capture without light. Any error in HSE06's gap passes into these energies. Stiff modes rule the phonons' mean energy, so the Huang–Rhys factor is a lower bound. In our tests in GaN, this method's emission peaks were 0.15 to 0.9 eV too low.", "The levels on the other site are only for information, and are from r²SCAN's energies in the first supercell, counted from HSE06's valence-band top. On C2 it costs 0.03 eV more in mid-gap, and has (+1/0) at 0.62 eV.", "With the Fermi level at the valence-band top, the formation energy is 5.98 eV at a charge of +4. By these runs that charge is never stable, and in a larger cell the defect may not keep it.", "At a charge of +3 and +2, where it isn't stable, the last carriers may be the band's own, which only so small a cell holds near the defect. The size correction reaches 1.8 eV in the first supercell, so the energy at a charge of +3 is less sure. An electron that might trap itself beside it wasn't sought. Only the nearest neighbours are listed, so longer bonds may be left out. An element's sites are numbered in the order in which the structure lists them. HSE06 often makes so wide a gap too narrow, by a few tenths of an eV or, in the widest, by over 2 eV, so levels may lie further from one edge or both than is given, and one just inside the true gap may be missed. The edges' error also passes into the formation energies of charged states, and of those with a shallow or localised carrier.", "The remaining notes are on the crystal's structure and ground state.", "Another structure of this formula is level with the crystal within the error of its estimate. The estimate rests on a stored DFT result in VASP's r²SCAN, shifted by a fit to the scale of our DFT code's r²SCAN. Only the shift depends on a structure that a learned potential relaxed."]}, "run_times": {"this_property": ["Our DFT code, r²SCAN single point (8 atoms, 192 k-points): 10 s on 4 vCPUs (Intel Xeon).", "Our DFT code, HSE06 single point with band energies (8 atoms, 192 k-points, bands at 2 k-points): 10 s on 16 vCPUs (Intel Xeon).", "Our DFT code, r²SCAN single point with band energies (8 atoms, 300 k-points, bands at 4 k-points): 7 s on 4 vCPUs (Intel Xeon).", "Our DFT code, r²SCAN DFPT Γ-point phonons, permittivity and Born charges with their ground state (8 atoms, 192 k-points, 192-point k-mesh for the density and further k-points of its own for the field's response): 13 s on 16 vCPUs (Intel Xeon).", "pydefect, finite-size charge corrections, 59 runs: 2 to 6 s each on 4 vCPUs, summing to 2.7 min.", "Its runs, timed or not, include those on the perfect crystal, and any on an element, but not those behind its hull of competing phases."]}}